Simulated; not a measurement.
{"reaction": "[Co(H₂O)₆]³⁺ + C₃H₂O₄²⁻ ⇌ [Co(C₃H₂O₄)(H₂O)₄]⁺ + 2 H₂O", "what": "Binding of C₃H₂O₄²⁻, to give Co(III) with 1 × malonate, at a net charge of +1", "ligand": {"name": "malonate", "as_a_neutral_molecule": "C₃H₄O₄", "SMILES_without_its_movable_protons,_and_with_its_donors_numbered": "[O-:1]C(=[O:2])CC([O-:3])=[O:4]"}, "about": "An equilibrium in water at 25 °C and infinite dilution, of the sort that decides what wet etches, cleans and polishes dissolve and keep in solution. A complex here has one central atom, and is given in its lowest form found, with whatever number of bound waters that has. Ions and ligands are crossed to fill series, so many of these species would really precipitate, polymerise or react further, or form too slowly to be seen, and none of that is considered.", "series": ["Binding of C₃H₂O₄²⁻, to give M(III) with 1 × malonate, at a net charge of +1", "Binding of L, with a charge of −2, to give Co(III) with 1 × L, at a net charge of +1", "Binding of C₃H₂O₄²⁻, to give Co(III) with n × malonate, at a net charge of +3 − 2n"], "method": {"solvent": "There are two models of the water, both inside a continuum. The fuller one gives each solute 12 explicit outer waters, beyond any that are bound to its centre. The other has no outer waters. The continuum has no hydrogen bonds, and hydrates small or highly charged ions too weakly, so without outer waters a reaction that neutralises charge is often too favourable by many powers of ten.", "structures": "The learned potential OrbMol-v2, with a cheap continuum and corrections from DFT, searched the number of bound waters, the donors, the protons' places, the shape and the conformation. The lowest forms were then relaxed in B3LYP-D4 by PySCF, in C-PCM water with SMD's radii, with def2-SVP on H to F, def2-TZVP on heavier atoms (less the main groups' f functions), and diffuse functions on N, chalcogens and halogens. They were ranked by their free energy in ωB97M-V, the main method, less 8 kJ/mol for each bound water, which is our estimate of its gain from outer waters. The lowest was given outer waters, as were any close second and any likely form with one or two more bound waters, which may last only among outer ones. The lowest of those was then taken, by that method and the potential's vibrations, or by DFT's own where those were in doubt. It's used in every method. The model with no outer waters uses the form from which that cluster was begun, which needn't be its own lowest. Except under its clusters, a species is described below as it is with no outer waters.", "outer_waters": "The learned potential searched about 250 arrangements of the outer waters on that form, and B3LYP-D4 relaxed the whole of the likeliest cluster in which the solute keeps its protons and ligands. Its vibrations are from one-sided differences of DFT's forces, less the potential's estimate of their anharmonic error. A solute X has the chemical potential of X(H₂O)₁₂, less that of (H₂O)₁₂ at a twelfth of the liquid's concentration. One minimum so stands for the liquid's many arrangements. Bound waters may come off as it relaxes, which leaves more than 12 outer ones, and those further ones are subtracted at water's own chemical potential. The solute's conformation isn't searched again among the waters, so it may keep an inner hydrogen bond that they would really open. A free ligand, or an ion with only water's ligands, usually has the mean of two or three independent searches. Any CCSD(T) value with outer waters is ωB97M-V's, plus what CCSD(T) changes in the reaction without them, in which each proton is for this counted as H₃O⁺ less H₂O. There is none if a species has another form among the waters.", "free_energies": "All methods share the terms for nuclear motion: a rigid rotor with B3LYP-D4's unscaled harmonic vibrations, from differences of its forces, with Grimme's free-rotor entropy for modes under about 100 cm⁻¹. Small imaginary wavenumbers, which waters' nearly free turns often give, count as real. The terms include the spin's multiplicity and the symmetry number, which for a complex and its clusters is that of its donors on the nearest ideal polyhedron, halved if it's chiral and its ligand isn't. A linear complex has the whole molecule's, if that is larger. Other forms, conformers and orbital degeneracy aren't counted. Solutes are at 1 mol/L, and water is the pure liquid.", "stand_ins": "So it searched again, with a closed-shell element standing in for the centre, for the forms of [Co(C₃H₂O₄)(H₂O)₄]⁺. DFT relaxed both results with the real element, and the second was taken if it was clearly lower or a new form.", "energies": "Final energies are single points by PySCF, in the def2-TZVPD basis with density fitting, in SMD's continuum of water at 25 °C, with SMD18's radii for Br and I and at least 2 Å for each metal. Elements past Kr have def2's scalar-relativistic core potentials, and there is no other relativity, no spin–orbit coupling and no counterpoise correction. The second continuum is C-PCM, with 1.2 times the van der Waals radii (1.32 Å for H, and at least 2.4 Å for metals) and no surface tensions. The values in a vacuum are on the same structures. There most ions with two or more negative charges don't bind their last electrons, which only the basis holds in. CCSD(T) is a composite estimate of its basis limit in a vacuum, with ωB97M-V's solvation energy added: Hartree–Fock in quadruple zeta, MP2's correlation extrapolated from triple and quadruple zeta (both by PySCF), and Psi4's DLPNO-CCSD(T) less its local MP2 in triple zeta, with its normal cut-offs, but for a tight one on pairs and looser ones on triples. The bases are jun-cc-pV(n+d)Z for H, B to F and Al to Cl, cc-pwCVnZ for the d block, and aug-cc-pwCVnZ less its highest diffuse shell for the heavier p block, with core potentials from Cu on. The d block's outer cores and the heavier p block's d shells are correlated, and other cores are frozen. On 14 small reactions of ours, the local approximation was 0.014 eV (0.6% of their mean size) from canonical CCSD(T) on average, and at most 0.04 eV (3%), and bound every complex a little too weakly.", "water": "With outer waters, a water molecule's chemical potential is the step from (H₂O)₁₂ to (H₂O)₁₃, by the means of about 16 searches of each. Without them, it's that of one molecule in the continuum, at 55.34 mol/L.", "properties": "Charges, spins and Wiberg's bond orders are of ωB97M-V's orbitals in SMD, in intrinsic atomic orbitals that are built on the free atoms' Hartree–Fock orbitals. The frontier levels are that calculation's too, where the lowest empty one is often a diffuse state, and the dipole is about the centre of mass.", "tests": "Of 464 species that were searched again with twice the starts, 13 came out over 14 kJ/mol lower with outer waters, which is 2.5 powers of ten in a constant, and 13 as much higher. The largest fall was 25 kJ/mol. Of 925 searches of outer waters on ions that had several, 1 ended over 25 kJ/mol above their middle one, or the lower of two. Such a stray is left out, but wouldn't be noticed in a complex with a ligand, which nearly always has only one. In 189 reactions with no outer waters, ωB97M-V/def2-QZVPPD was 2.9 kJ/mol from the main method on average (4.2% of their free energies' mean size). In 189 reactions with no outer waters, ωB97M-V by Psi4 was 0.9 kJ/mol from the main method on average (1.3% of their free energies' mean size).", "runs": "The runs below include those on rival forms, whose warnings needn't apply to the forms that are used."}, "doubts": ["Some of these results are doubtful; see the notes after them."], "results": [{"model": "with 12 outer waters", "equation": "[Co(H₂O)₆]³⁺ + C₃H₂O₄²⁻ ⇌ [Co(C₃H₂O₄)(H₂O)₄]⁺ + 2 H₂O", "known_error": "Against 553 binding constants that were measured, or follow from measured constants, ωB97M-V's values with 12 outer waters were 2.5 powers of ten off on average (50% of their mean size), with a mean error of +1.8. The other methods' average misses were: PBE0-D3(BJ) 3.3, r²SCAN-D4 2.9, CCSD(T) 2.5 (on 131). Between like-charged cases that differ only in the ion or the ligand, the 2741 changes were off by 67% of their measured mean size, and 92% of the 1754 of a power of ten or more had the right sign. Within one oxidation state, the 2708 changes were off by 67% of their measured mean size, and 92% of the 1736 of a power of ten or more had the right sign. The check of ωB97M-V, whose marks were 2 powers of ten, 50% and 85%, was missed. For the 172 with a ligand that we class, like this one, as binding by two donors, the mean error was +2.3, with a standard deviation of 1.8. For the 22 with this case's charges, the mean error was +1.6, with a standard deviation of 1.7. For the 2 with this ion, the mean error was +4.0. For the 6 with this ligand, the mean error was +1.2, with a standard deviation of 2.1.", "scatter": "Independent searches of one solute's outer waters scatter by about 6 kJ/mol, which here is a standard deviation of about 1.3 in the value.", "log₁₀ K of binding": {"ωB97M-V": 14.2, "PBE0-D3(BJ)": 15.8, "r²SCAN-D4": 16.2, "CCSD(T)": 18.8}, "agreement": "The 4 methods agree in sign, and span 4.6, or 32% of ωB97M-V's value. They share the structures and the model of the water, whose errors aren't in that spread."}, {"model": "with no outer waters", "equation": "[Co(H₂O)₆]³⁺ + C₃H₂O₄²⁻ ⇌ [Co(C₃H₂O₄)(H₂O)₄]⁺ + 2 H₂O", "known_error": "Against 553 binding constants that were measured, or follow from measured constants, ωB97M-V's values with no outer waters were 9.3 powers of ten off on average (185% of their mean size), with a mean error of +9.3. The other methods' average misses were: PBE0-D3(BJ) 10.0, r²SCAN-D4 10.1, LC-ωPBE-D3(BJ) 10.4, CCSD(T) 9.1 (on 188). Between like-charged cases that differ only in the ion or the ligand, the 2741 changes were off by 121% of their measured mean size, and 93% of the 1754 of a power of ten or more had the right sign. Within one oxidation state, the 2708 changes were off by 120% of their measured mean size, and 93% of the 1736 of a power of ten or more had the right sign. The check of ωB97M-V, whose marks were 2 powers of ten, 50% and 85%, was missed. For the 172 with a ligand that we class, like this one, as binding by two donors, the mean error was +9.8, with a standard deviation of 4.6. For the 22 with this case's charges, the mean error was +14.4, with a standard deviation of 6.3. For the 2 with this ion, the mean error was +27.5. For the 6 with this ligand, the mean error was +11.8, with a standard deviation of 3.9.", "log₁₀ K of binding": {"ωB97M-V": 30.5, "PBE0-D3(BJ)": 31.7, "r²SCAN-D4": 33.2, "LC-ωPBE-D3(BJ)": 31.5, "CCSD(T)": 35.1}, "agreement": "The 5 methods agree in sign, and span 4.6, or 15% of ωB97M-V's value. They share the structures and the model of the water, whose errors aren't in that spread.", "in_another_continuum": {"ωB97M-V in C-PCM": 47.1}}], "free_energy's_parts_kJ_per_mol": {"ωB97M-V energy in a vacuum": -2582.1, "ωB97M-V SMD solvation": 2429.3, "B3LYP-D4 nuclear motion, with spin and symmetry": -21.2, "total with no outer waters": -174.0, "ωB97M-V change to the model with outer waters": 93.1, "total with 12 outer waters": -80.9}, "species": [{"species": "[Co(H₂O)₆]³⁺", "spin": "singlet", "spins_tried": ["singlet", "quintet"], "coordination_number": 6, "shape": "octahedral", "bonds_to_the_centre": [{"donor": "H₂O", "B3LYP-D4_lengths_Å": [1.91, 1.91, 1.911, 1.911, 1.911, 1.911], "ωB97M-V_bond_orders": [0.37, 0.37, 0.37, 0.37, 0.37, 0.36]}], "ωB97M-V_charges_e": {"Co": 1.54, "H₂O, on average": 0.24}, "most_positive_proton": {"on": "O", "ωB97M-V_charge_e": 0.46, "B3LYP-D4_bond_length_Å": 0.976}, "ωB97M-V_levels_eV": {"highest filled": -13.419, "lowest empty": -1.628}, "ωB97M-V_dipole_D": 0.04, "ωB97M-V_SMD_solvation_energy_kJ_per_mol": -2060.3, "CCSD_T1_diagnostic": 0.0243, "B3LYP-D4_zero_point_energy_kJ_per_mol": 414.8, "B3LYP-D4_symmetric_stretch_of_the_bonds_to_the_centre_cm⁻¹": 479, "symmetry_number": 24, "searched": {"relaxations by the learned potential": 660, "constitutions ranked by DFT": 13, "forms that DFT began to relax": 17}, "other_forms": [{"form": "[Co(H₂O)₆]³⁺", "spin": "quintet", "shape": "octahedral", "donors": {"H₂O": 6}, "free_energy_above_it_with_no_outer_waters_kJ_per_mol": {"ωB97M-V": 48.0, "PBE0-D3(BJ)": 7.3, "r²SCAN-D4": 40.2, "LC-ωPBE-D3(BJ)": 44.9}}], "its_clusters_with_outer_waters": [{"hydrogen_bonds_given_to_the_outer_waters": 12, "hydrogen_bonds_taken_from_them": 1, "ωB97M-V_charge_on_them_e": 1.0, "B3LYP-D4_bonds_to_the_centre_Å": {"H₂O": [1.903, 1.908, 1.917, 1.922, 1.932, 1.935]}, "ωB97M-V_chemical_potential_less_that_with_no_outer_waters_kJ_per_mol": -106.9}, {"hydrogen_bonds_given_to_the_outer_waters": 12, "hydrogen_bonds_taken_from_them": 2, "ωB97M-V_charge_on_them_e": 1.0, "B3LYP-D4_bonds_to_the_centre_Å": {"H₂O": [1.906, 1.911, 1.916, 1.928, 1.935, 1.939]}, "ωB97M-V_chemical_potential_less_that_with_no_outer_waters_kJ_per_mol": -105.2}, {"hydrogen_bonds_given_to_the_outer_waters": 12, "hydrogen_bonds_taken_from_them": 0, "ωB97M-V_charge_on_them_e": 1.06, "B3LYP-D4_bonds_to_the_centre_Å": {"H₂O": [1.906, 1.91, 1.916, 1.918, 1.925, 1.927]}, "ωB97M-V_chemical_potential_less_that_with_no_outer_waters_kJ_per_mol": -120.7}]}, {"species": "C₃H₂O₄²⁻", "spin": "singlet", "ωB97M-V_most_negative_donor's_charge_e": -0.79, "ωB97M-V_levels_eV": {"highest filled": -9.178, "lowest empty": 1.145}, "ωB97M-V_dipole_D": 4.65, "ωB97M-V_SMD_solvation_energy_kJ_per_mol": -908.0, "CCSD_T1_diagnostic": 0.0183, "B3LYP-D4_zero_point_energy_kJ_per_mol": 134.9, "symmetry_number": 1, "searched": {"relaxations by the learned potential": 176, "constitutions ranked by DFT": 1, "forms that DFT began to relax": 2}, "its_clusters_with_outer_waters": [{"hydrogen_bonds_given_to_the_outer_waters": 0, "hydrogen_bonds_taken_from_them": 9, "ωB97M-V_charge_on_them_e": -0.65, "ωB97M-V_chemical_potential_less_that_with_no_outer_waters_kJ_per_mol": -29.5}, {"hydrogen_bonds_given_to_the_outer_waters": 0, "hydrogen_bonds_taken_from_them": 9, "ωB97M-V_charge_on_them_e": -0.65, "ωB97M-V_chemical_potential_less_that_with_no_outer_waters_kJ_per_mol": -34.2}, {"hydrogen_bonds_given_to_the_outer_waters": 0, "hydrogen_bonds_taken_from_them": 9, "ωB97M-V_charge_on_them_e": -0.63, "ωB97M-V_chemical_potential_less_that_with_no_outer_waters_kJ_per_mol": -34.3}]}, {"species": "[Co(C₃H₂O₄)(H₂O)₄]⁺", "spin": "singlet", "spins_tried": ["singlet", "quintet"], "coordination_number": 6, "shape": "octahedral", "opposite_each_other": ["H₂O and H₂O", "H₂O and carboxyl O of C₃H₂O₄", "H₂O and carboxyl O of C₃H₂O₄"], "bonds_to_the_centre": [{"donor": "carboxyl O of C₃H₂O₄", "B3LYP-D4_lengths_Å": [1.854, 1.856], "ωB97M-V_bond_orders": [0.47, 0.47]}, {"donor": "H₂O", "B3LYP-D4_lengths_Å": [1.927, 1.93, 1.957, 1.957], "ωB97M-V_bond_orders": [0.34, 0.34, 0.28, 0.28]}], "ωB97M-V_charges_e": {"Co": 1.49, "C₃H₂O₄": -1.3, "H₂O, on average": 0.2}, "most_positive_proton": {"on": "O", "ωB97M-V_charge_e": 0.452, "B3LYP-D4_bond_length_Å": 0.974}, "ωB97M-V_levels_eV": {"highest filled": -10.302, "lowest empty": -0.77}, "ωB97M-V_dipole_D": 20.16, "ωB97M-V_SMD_solvation_energy_kJ_per_mol": -477.4, "CCSD_T1_diagnostic": 0.0293, "B3LYP-D4_zero_point_energy_kJ_per_mol": 418.6, "symmetry_number": 2, "searched": {"relaxations by the learned potential": 660, "constitutions ranked by DFT": 61, "forms that DFT began to relax": 22}, "other_forms": [{"form": "[Co(C₃H₃O₄)(OH)(H₂O)₄]⁺", "spin": "quintet", "shape": "octahedral", "donors": {"carboxyl O of C₃H₃O₄": 1, "H₂O": 4, "OH": 1}, "the_ligands'_movable_protons_are_on": {"carboxyl O": 1}, "free_energy_above_it_with_no_outer_waters_kJ_per_mol": {"ωB97M-V": 50.2, "PBE0-D3(BJ)": 14.2, "r²SCAN-D4": 45.8, "LC-ωPBE-D3(BJ)": 50.9}}], "B3LYP-D4_harmonic_wavenumbers_cm⁻¹": "95i 40 66 82 103 131 145 171 196 206 215 225 229 249 290 305 348 364 423 429 442 470 485 490 559 612 632 640 658 677 753 772 778 787 820 820 956 964 989 1178 1306 1324 1377 1397 1584 1587 1590 1590 1656 1681 3054 3163 3692 3699 3703 3706 3763 3772 3774 3775", "B3LYP-D4_atoms_Å": "Co 0.000 0.000 0.000; O -1.673 0.290 0.750; C -1.970 0.186 2.014; O -3.114 0.415 2.406; C -0.895 -0.259 2.988; C 0.510 0.268 2.763; O 0.966 0.346 1.544; O 1.224 0.577 3.716; H -0.834 -1.359 2.907; H -1.212 -0.024 4.010; O 1.705 -0.199 -0.940; O -0.915 -0.393 -1.685; O -0.081 -1.881 0.410; O 0.048 1.877 -0.448; H 2.453 -0.165 -0.315; H 1.794 -1.046 -1.413; H -0.586 0.132 -2.437; H -1.866 -0.190 -1.615; H -0.288 -2.414 -0.379; H 0.757 -2.230 0.764; H -0.754 2.315 -0.109; H 0.797 2.330 -0.019", "its_clusters_with_outer_waters": [{"hydrogen_bonds_given_to_the_outer_waters": 8, "hydrogen_bonds_taken_from_them": 4, "ωB97M-V_charge_on_them_e": 0.5, "B3LYP-D4_bonds_to_the_centre_Å": {"carboxyl O of C₃H₂O₄": [1.865, 1.868], "H₂O": [1.927, 1.93, 1.937, 1.954]}, "ωB97M-V_chemical_potential_less_that_with_no_outer_waters_kJ_per_mol": -68.5}], "the_first_cluster's_B3LYP-D4_atoms_Å": "Co 0.000 0.000 0.000; O -1.734 0.360 0.595; C -2.126 0.430 1.819; O -3.307 0.716 2.086; C -1.152 0.133 2.942; C 0.269 0.624 2.750; O 0.816 0.545 1.587; O 0.910 1.068 3.717; H -1.094 -0.967 3.024; H -1.552 0.515 3.888; O 1.741 -0.436 -0.727; O -0.775 -0.545 -1.709; O -0.112 -1.790 0.705; O 0.142 1.814 -0.642; H 2.537 -0.197 -0.174; H 1.869 -0.187 -1.672; H -0.133 -0.374 -2.447; H -1.623 -0.046 -1.936; H -0.307 -2.462 -0.005; H 0.764 -2.037 1.130; H -0.686 2.359 -0.464; H 0.896 2.307 -0.169; O -4.214 1.875 -0.220; H -5.124 2.203 -0.174; H -4.033 1.408 0.636; O 3.502 3.393 -1.976; H 4.132 2.677 -2.151; H 2.699 3.158 -2.497; O 1.302 -0.019 -3.352; H 1.617 -0.484 -4.141; H 1.282 0.945 -3.560; O 3.281 1.961 2.559; H 3.909 2.407 3.174; H 2.499 1.676 3.089; O 5.038 3.248 4.260; H 5.854 2.749 4.427; H 5.343 4.095 3.896; O -1.923 3.408 -0.227; H -2.800 2.955 -0.266; H -1.958 4.098 -0.906; O 2.191 -2.279 1.934; H 2.618 -3.124 1.729; H 2.822 -1.586 1.629; O 1.091 2.653 -3.143; H 0.516 3.263 -3.630; H 0.613 2.427 -2.313; O 3.745 -0.158 0.973; H 3.685 0.631 1.576; H 4.675 -0.244 0.715; O 2.079 3.206 0.395; H 2.565 2.795 1.148; H 2.714 3.265 -0.356; O -0.882 -3.329 -1.346; H -0.188 -3.813 -1.821; H -0.961 -2.472 -1.813; O -3.015 0.654 -2.381; H -2.857 1.367 -3.019; H -3.486 1.083 -1.626"}], "notes_on_the_results": {"doubts": ["[Co(C₃H₂O₄)(H₂O)₄]⁺: In a cluster with outer waters: It has an imaginary wavenumber of 112i cm⁻¹, which was counted as real, so it may not be a minimum."]}, "run_times": ["a search by a learned potential (OrbMol-v2, with a cheap continuum), with single points by B3LYP-D4 in C-PCM water in PySCF, 5 runs (3 to 22 atoms): 18 to 264 s each on 8 vCPUs (AMD EPYC, Intel Xeon).", "relaxation of the likeliest forms by B3LYP-D4 in C-PCM water, in PySCF, 6 runs (19 to 25 atoms): 181 to 1,758 s each on 8 vCPUs (AMD EPYC).", "a search by a learned potential (OrbMol-v2, with a cheap continuum), with single points and forces by B3LYP-D4 in C-PCM water in PySCF, 2 runs (19 to 22 atoms): 164 to 207 s each on 8 vCPUs (AMD EPYC, Intel Xeon).", "relaxation of the likeliest forms by B3LYP-D4 in C-PCM water, in PySCF, 2 runs (3 to 9 atoms): 17 to 71 s each on 4 vCPUs (AMD EPYC).", "vibrations by B3LYP-D4 in C-PCM water, in PySCF, 2 runs (3 to 9 atoms): 5 to 139 s each on 4 vCPUs (AMD EPYC).", "def2-TZVPD single points in PySCF, in four functionals in SMD water, and in ωB97M-V also in C-PCM and a vacuum, 17 runs (3 to 22 atoms): 11 to 1,644 s each on 4 vCPUs (AMD EPYC, Intel Xeon).", "vibrations by B3LYP-D4 in C-PCM water, in PySCF, 4 runs (19 to 25 atoms): 277 to 1,682 s each on 16 vCPUs (AMD EPYC).", "a search of outer waters by a learned potential (OrbMol-v2, with a cheap continuum), 7 runs (45 to 58 atoms): 831 to 1,279 s each on 32 vCPUs (AMD EPYC, Intel Xeon).", "relaxation with outer waters by B3LYP-D4 in C-PCM water, in PySCF, 7 runs (45 to 58 atoms): 764 to 1,301 s each on 16 vCPUs (AMD EPYC, Intel Xeon).", "vibrations with outer waters by B3LYP-D4 in C-PCM water, in PySCF, 12 runs (45 to 58 atoms): 1,426 to 2,564 s each on 32 vCPUs (AMD EPYC, Intel Xeon).", "def2-TZVPD single points in PySCF, in three functionals in SMD water, 6 runs (45 to 55 atoms): 601 to 1,646 s each on 16 vCPUs (AMD EPYC).", "a search by a learned potential (OrbMol-v2, with a cheap continuum), with single points and forces by B3LYP-D4 in C-PCM water in PySCF, 2 runs (25 atoms): 629 to 1,456 s each on 16 vCPUs (AMD EPYC).", "a search by a learned potential (OrbMol-v2, with a cheap continuum and a closed-shell stand-in for the centre), with single points and forces by B3LYP-D4 in C-PCM water in PySCF (25 atoms): 1,172 s on 16 vCPUs (AMD EPYC).", "relaxation of the likeliest forms by B3LYP-D4 in C-PCM water, in PySCF (25 atoms): 2,762 s on 16 vCPUs (AMD EPYC).", "def2-TZVPD single points in PySCF, in four functionals in SMD water, and in ωB97M-V also in C-PCM and a vacuum, 2 runs (25 atoms): 1,118 to 1,253 s each on 8 vCPUs (Intel Xeon).", "def2-TZVPD single points in PySCF, in three functionals in SMD water (58 atoms): 1,445 s on 32 vCPUs (AMD EPYC)."]}